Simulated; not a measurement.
{"series": "A metal's adatom takes a ligand from the terrace and desorbs (the metal and its face: Ru on Ru(10-10); the element that it takes: Cl; the atoms of that element that it already has: 0; its other ligands, which are O atoms: 1)", "what_changes": "the atoms of that element on the cell's terrace", "about": "These values are gathered from the members' own records, and the series may have further members that aren't given here. A pair of members is compared in the methods that have both. The methods disagree on it if two put it in opposite orders, each by more than any stated margin, and it's otherwise too close to tell if one is within that margin. Signs are counted likewise. A percentage is null where the mean size is within the margin. Agreement between methods doesn't show that they're right.", "quantities": [{"quantity": "the barrier to the ligand's uptake, from the lowest earlier minimum, in eV", "methods_and_checks": [{"for": ["1", "4"], "about": "Plane-wave PAW DFT on slabs in the DFT code, with no zero-point terms. A learned potential proposed the structures, r²SCAN+rVV10 converged them, and any other method is a single point on those. This sort of step hasn't been checked against measurements. In a related check of 14 measured bonds of H, O, Cl and I atoms to metals, r²SCAN+rVV10 overbound by a mean 12% (28% in the four with a halogen), where RPBE erred by 5%. The methods' agreement is therefore also counted without them. Each member's path starts from just one arrangement. So a difference of several tenths of an eV, or as much as a barrier itself, may only reflect the side from which the ligand comes, or a missed path."}, {"for": ["6"], "about": "Plane-wave PAW DFT on slabs in the DFT code, with no zero-point terms. A learned potential proposed the structures, r²SCAN+rVV10 converged them, and any other method is a single point on those. This sort of step hasn't been checked against measurements. In a related check of 14 measured bonds of H, O, Cl and I atoms to metals, r²SCAN+rVV10 overbound by a mean 12% (28% in the four with a halogen), where RPBE erred by 5%. RPBE has no dispersion term, so can put a state that dispersion binds, as it does a large adsorbed molecule, far too high. The methods' agreement is therefore also counted without it. Each member's path starts from just one arrangement. So a difference of several tenths of an eV, or as much as a barrier itself, may only reflect the side from which the ligand comes, or a missed path."}], "members": [{"member": "1", "note": "Its own record lists a doubt. The barrier's saddle is that of the approach across the terrace, with the new bond's atoms still 3.3 Å apart. Its path ends 0.39 eV above the lowest adsorbed product found.", "r²SCAN+rVV10": 0.44, "rev-vdW-DF2": 0.45, "RPBE": 0.41}, {"member": "4", "note": "Its own record lists a doubt. The barrier's saddle is that of the approach across the terrace, with the new bond's atoms still 4.6 Å apart. The new bond forms over another saddle than the barrier's, which r²SCAN+rVV10 puts at +0.13 eV from the surface before the step.", "r²SCAN+rVV10": 0.16, "rev-vdW-DF2": 0.18, "RPBE": 0.15}, {"member": "6", "note": "The path rises with no saddle. It counts from a form of the surface 0.37 eV below the prepared one."}], "agreement": {"margin": 0.03, "rev-vdW-DF2 against r²SCAN+rVV10": {"on_each_member's_sign": {"agree": 2, "disagree": 0}, "on_each_pair's_order": {"agree": 1, "disagree": 0}, "mean_difference": 0.015, "mean_absolute_difference_as_percent_of_the_mean_size": 5.0, "mean_absolute_difference_in_changes_between_members_as_percent_of_their_mean_size": 3.6}, "RPBE against r²SCAN+rVV10": {"on_each_member's_sign": {"agree": 2, "disagree": 0}, "on_each_pair's_order": {"agree": 1, "disagree": 0}, "mean_difference": -0.02, "mean_absolute_difference_as_percent_of_the_mean_size": 6.7, "mean_absolute_difference_in_changes_between_members_as_percent_of_their_mean_size": 7.1}}}, {"quantity": "the reaction energy of the ligand's uptake, to the lowest adsorbed product found, in eV", "methods_and_checks": [{"for": ["1", "4"], "about": "Plane-wave PAW DFT on slabs in the DFT code, with no zero-point terms. A learned potential proposed the structures, r²SCAN+rVV10 converged them, and any other method is a single point on those. This sort of step hasn't been checked against measurements. In a related check of 14 measured bonds of H, O, Cl and I atoms to metals, r²SCAN+rVV10 overbound by a mean 12% (28% in the four with a halogen), where RPBE erred by 5%. The methods' agreement is therefore also counted without them."}, {"for": ["6"], "about": "Plane-wave PAW DFT on slabs in the DFT code, with no zero-point terms. A learned potential proposed the structures, r²SCAN+rVV10 converged them, and any other method is a single point on those. This sort of step hasn't been checked against measurements. In a related check of 14 measured bonds of H, O, Cl and I atoms to metals, r²SCAN+rVV10 overbound by a mean 12% (28% in the four with a halogen), where RPBE erred by 5%. RPBE has no dispersion term, so can put a state that dispersion binds, as it does a large adsorbed molecule, far too high. The methods' agreement is therefore also counted without it."}], "members": [{"member": "1", "note": "Its own record lists a doubt.", "r²SCAN+rVV10": -0.43, "rev-vdW-DF2": -0.4, "RPBE": -0.32}, {"member": "4", "note": "Its own record lists a doubt.", "r²SCAN+rVV10": -0.79, "rev-vdW-DF2": -0.77, "RPBE": -0.96}, {"member": "6", "note": "Its own record lists a doubt. It counts from a form of the surface 0.37 eV below the prepared one.", "r²SCAN+rVV10": -0.76, "rev-vdW-DF2": -0.66, "RPBE": -0.39}], "agreement": {"margin": 0.03, "all methods but RPBE": {"on_each_member's_sign": {"agree": 3, "disagree": 0}, "on_each_pair's_order": {"agree": 2, "disagree": 0, "too_close_to_tell": 1}}, "all methods": {"on_each_member's_sign": {"agree": 3, "disagree": 0}, "on_each_pair's_order": {"agree": 2, "disagree": 0, "too_close_to_tell": 1}}, "rev-vdW-DF2 against r²SCAN+rVV10": {"on_each_member's_sign": {"agree": 3, "disagree": 0}, "on_each_pair's_order": {"agree": 2, "disagree": 0, "too_close_to_tell": 1}, "mean_difference": 0.05, "mean_absolute_difference_as_percent_of_the_mean_size": 7.6, "mean_absolute_difference_in_changes_between_members_as_percent_of_their_mean_size": 22.2}, "RPBE against r²SCAN+rVV10": {"on_each_member's_sign": {"agree": 3, "disagree": 0}, "on_each_pair's_order": {"agree": 2, "disagree": 0, "too_close_to_tell": 1}, "mean_difference": 0.103, "mean_absolute_difference_as_percent_of_the_mean_size": 32.8, "mean_absolute_difference_in_changes_between_members_as_percent_of_their_mean_size": 150.0}}}, {"quantity": "the desorption energy of the lowest adsorbed product found, in eV", "methods_and_checks": [{"for": ["1", "4"], "about": "Plane-wave PAW DFT on slabs in the DFT code, with no zero-point terms. A learned potential proposed the structures, r²SCAN+rVV10 converged them, and any other method is a single point on those. This sort of step hasn't been checked against measurements. In a related check of 14 measured bonds of H, O, Cl and I atoms to metals, r²SCAN+rVV10 overbound by a mean 12% (28% in the four with a halogen), where RPBE erred by 5%. The methods' agreement is therefore also counted without them."}, {"for": ["6"], "about": "Plane-wave PAW DFT on slabs in the DFT code, with no zero-point terms. A learned potential proposed the structures, r²SCAN+rVV10 converged them, and any other method is a single point on those. This sort of step hasn't been checked against measurements. In a related check of 14 measured bonds of H, O, Cl and I atoms to metals, r²SCAN+rVV10 overbound by a mean 12% (28% in the four with a halogen), where RPBE erred by 5%. RPBE has no dispersion term, so can put a state that dispersion binds, as it does a large adsorbed molecule, far too high. The methods' agreement is therefore also counted without it."}], "members": [{"member": "1", "note": "Its own record lists a doubt.", "r²SCAN+rVV10": 6.92, "rev-vdW-DF2": 7.01, "RPBE": 5.41}, {"member": "4", "note": "Its own record lists a doubt.", "r²SCAN+rVV10": 6.56, "rev-vdW-DF2": 6.5, "RPBE": 4.59}, {"member": "6", "note": "Its own record lists a doubt.", "r²SCAN+rVV10": 6.05, "rev-vdW-DF2": 5.99, "RPBE": 3.92}], "agreement": {"margin": 0.03, "all methods but RPBE": {"on_each_member's_sign": {"agree": 3, "disagree": 0}, "on_each_pair's_order": {"agree": 3, "disagree": 0}}, "all methods": {"on_each_member's_sign": {"agree": 3, "disagree": 0}, "on_each_pair's_order": {"agree": 3, "disagree": 0}}, "rev-vdW-DF2 against r²SCAN+rVV10": {"on_each_member's_sign": {"agree": 3, "disagree": 0}, "on_each_pair's_order": {"agree": 3, "disagree": 0}, "mean_difference": -0.01, "mean_absolute_difference_as_percent_of_the_mean_size": 1.1, "mean_absolute_difference_in_changes_between_members_as_percent_of_their_mean_size": 17.2}, "RPBE against r²SCAN+rVV10": {"on_each_member's_sign": {"agree": 3, "disagree": 0}, "on_each_pair's_order": {"agree": 3, "disagree": 0}, "mean_difference": -1.87, "mean_absolute_difference_as_percent_of_the_mean_size": 28.7, "mean_absolute_difference_in_changes_between_members_as_percent_of_their_mean_size": 71.3}}}, {"quantity": "the reaction energy, to the product in the gas, in eV", "methods_and_checks": [{"for": ["1", "4"], "about": "Plane-wave PAW DFT on slabs in the DFT code, with no zero-point terms. A learned potential proposed the structures, r²SCAN+rVV10 converged them, and any other method is a single point on those. This sort of step hasn't been checked against measurements. In a related check of 14 measured bonds of H, O, Cl and I atoms to metals, r²SCAN+rVV10 overbound by a mean 12% (28% in the four with a halogen), where RPBE erred by 5%. The methods' agreement is therefore also counted without them."}, {"for": ["6"], "about": "Plane-wave PAW DFT on slabs in the DFT code, with no zero-point terms. A learned potential proposed the structures, r²SCAN+rVV10 converged them, and any other method is a single point on those. This sort of step hasn't been checked against measurements. In a related check of 14 measured bonds of H, O, Cl and I atoms to metals, r²SCAN+rVV10 overbound by a mean 12% (28% in the four with a halogen), where RPBE erred by 5%. RPBE has no dispersion term, so can put a state that dispersion binds, as it does a large adsorbed molecule, far too high. The methods' agreement is therefore also counted without it."}], "members": [{"member": "1", "note": "Its own record lists a doubt.", "r²SCAN+rVV10": 6.49, "rev-vdW-DF2": 6.61, "RPBE": 5.09}, {"member": "4", "note": "Its own record lists a doubt.", "r²SCAN+rVV10": 5.76, "rev-vdW-DF2": 5.73, "RPBE": 3.63}, {"member": "6", "note": "Its own record lists a doubt. It counts from a form of the surface 0.37 eV below the prepared one.", "r²SCAN+rVV10": 5.29, "rev-vdW-DF2": 5.32, "RPBE": 3.53}], "agreement": {"margin": 0.03, "all methods but RPBE": {"on_each_member's_sign": {"agree": 3, "disagree": 0}, "on_each_pair's_order": {"agree": 3, "disagree": 0}}, "all methods": {"on_each_member's_sign": {"agree": 3, "disagree": 0}, "on_each_pair's_order": {"agree": 3, "disagree": 0}}, "rev-vdW-DF2 against r²SCAN+rVV10": {"on_each_member's_sign": {"agree": 3, "disagree": 0}, "on_each_pair's_order": {"agree": 3, "disagree": 0}, "mean_difference": 0.04, "mean_absolute_difference_as_percent_of_the_mean_size": 1.0, "mean_absolute_difference_in_changes_between_members_as_percent_of_their_mean_size": 12.5}, "RPBE against r²SCAN+rVV10": {"on_each_member's_sign": {"agree": 3, "disagree": 0}, "on_each_pair's_order": {"agree": 3, "disagree": 0}, "mean_difference": -1.76, "mean_absolute_difference_as_percent_of_the_mean_size": 30.2, "mean_absolute_difference_in_changes_between_members_as_percent_of_their_mean_size": 60.8}}}]}